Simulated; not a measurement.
{"formula": "C30H28N6NiO4S2", "space_group": "P-1", "property": "electric field gradients and quadrupole couplings", "method": {"name": "r²SCAN+rVV10", "program": "our DFT code", "known_error": "In our tests on 74 crystals, 83 quadrupole couplings of various elements lay typically 10% from the measured ones, and within 25% four times in five, though small ones can be far off."}, "notes": ["The gradients are for atoms at rest. Vzz is the tensor's principal value of largest size. A coupling is the size of eQVzz/h, for the isotope's tabulated quadrupole moment Q (Stone, IAEA, INDC(NDS)-0833, 2021). A site's number counts its element's sites in the structure's order.", "The gradient at Ni is less sure than the known error says. In our repeats of gradients over 0.3 × 10²¹ V/m² that passed our other checks, our DFT code's and VASP's sizes differed by over a quarter at 17 of 48 sites of Ni and 12 of 44 of Ir, against 4% of all others.", "Our tests had no ²H, and no ¹⁴N in a molecule. Where water or a CH₃, NH₃ or NH₄ group turns, a measured coupling is an average, and can be far smaller."], "caution": "Some of these results are doubtful; see the notes after them.", "structure": {"cell": {"a": 6.749, "b": 7.454, "c": 14.082, "alpha": 99.85, "beta": 92.76, "gamma": 103.81}, "sites": [["N", "2i", 0.0435, 0.8466, 0.0907], ["N", "2i", 0.0591, 0.155, 0.8264], ["N", "2i", 0.3506, 0.0811, 0.7639], ["H", "2i", 0.0588, 0.4383, 0.7832], ["H", "2i", 0.0321, 0.12, 0.6487], ["H", "2i", 0.0655, 0.2181, 0.49], ["H", "2i", 0.115, 0.5186, 0.6289], ["H", "2i", 0.2008, 0.0812, 0.2656], ["H", "2i", 0.2349, 0.758, 0.6233], ["H", "2i", 0.2515, 0.7449, 0.016], ["H", "2i", 0.2714, 0.6705, 0.7307], ["H", "2i", 0.2842, 0.7084, 0.4723], ["H", "2i", 0.3186, 0.8146, 0.3168], ["H", "2i", 0.4056, 0.3089, 0.4291], ["H", "2i", 0.4711, 0.0292, 0.7803], ["H", "2i", 0.4701, 0.5909, 0.0579], ["H", "2i", 0.454, 0.6769, 0.8757], ["Ni", "1a", 0, 0, 0], ["C", "2i", 0.0717, 0.5088, 0.1965], ["C", "2i", 0.1181, 0.3632, 0.2348], ["C", "2i", 0.1634, 0.7325, 0.0778], ["C", "2i", 0.1627, 0.663, 0.6693], ["C", "2i", 0.181, 0.1566, 0.6219], ["C", "2i", 0.2015, 0.2135, 0.5329], ["C", "2i", 0.1976, 0.5904, 0.1302], ["C", "2i", 0.2182, 0.0846, 0.8332], ["C", "2i", 0.2882, 0.2946, 0.2075], ["C", "2i", 0.3549, 0.1457, 0.6763], ["C", "2i", 0.3705, 0.5242, 0.1067], ["C", "2i", 0.3922, 0.2628, 0.4979], ["C", "2i", 0.4165, 0.3785, 0.145], ["C", "2i", 0.4351, 0.7479, 0.4473], ["C", "2i", 0.4534, 0.8077, 0.3597], ["O", "2i", 0.0103, 0.2733, 0.2994], ["O", "2i", 0.3275, 0.1478, 0.2438], ["S", "2i", 0.2803, 0.9961, 0.9333]], "relaxed_in": "r²SCAN+rVV10", "starting_structure": "a measured one from the Crystallography Open Database"}, "values": {"sites": {"N1": {"Vzz_1e21_V_per_m2": 4.92, "asymmetry": 0.81, "Vzz_axis": "at 52° to its shortest bond (to C)", "isotope": "14N", "quadrupole_coupling_size_MHz": 2.43, "highest_NQR_line_MHz": 2.31}, "N2": {"Vzz_1e21_V_per_m2": 8.82, "asymmetry": 0.5, "Vzz_axis": "at 50° to its shortest bond (to C)", "isotope": "14N", "quadrupole_coupling_size_MHz": 4.36, "highest_NQR_line_MHz": 3.82}, "N3": {"Vzz_1e21_V_per_m2": -8.55, "asymmetry": 0.3, "Vzz_axis": "at 89° to the line to its nearest atom, an H", "isotope": "14N", "quadrupole_coupling_size_MHz": 4.23, "highest_NQR_line_MHz": 3.49}, "H1": {"Vzz_1e21_V_per_m2": 2.89, "asymmetry": 0.07, "isotope": "2H", "quadrupole_coupling_size_MHz": 0.2, "highest_NQR_line_MHz": 0.153}, "H2": {"Vzz_1e21_V_per_m2": 2.95, "asymmetry": 0.07, "isotope": "2H", "quadrupole_coupling_size_MHz": 0.204, "highest_NQR_line_MHz": 0.157}, "H3": {"Vzz_1e21_V_per_m2": 2.9, "asymmetry": 0.05, "isotope": "2H", "quadrupole_coupling_size_MHz": 0.201, "highest_NQR_line_MHz": 0.153}, "H4": {"Vzz_1e21_V_per_m2": 2.69, "asymmetry": 0.08, "isotope": "2H", "quadrupole_coupling_size_MHz": 0.186, "highest_NQR_line_MHz": 0.143}, "H5": {"Vzz_1e21_V_per_m2": 3.85, "asymmetry": 0.16, "isotope": "2H", "quadrupole_coupling_size_MHz": 0.266, "highest_NQR_line_MHz": 0.21}, "H6": {"Vzz_1e21_V_per_m2": 2.78, "asymmetry": 0.09, "isotope": "2H", "quadrupole_coupling_size_MHz": 0.192, "highest_NQR_line_MHz": 0.148}, "H7": {"Vzz_1e21_V_per_m2": 2.78, "asymmetry": 0.13, "isotope": "2H", "quadrupole_coupling_size_MHz": 0.192, "highest_NQR_line_MHz": 0.15}, "H8": {"Vzz_1e21_V_per_m2": 2.71, "asymmetry": 0.08, "isotope": "2H", "quadrupole_coupling_size_MHz": 0.188, "highest_NQR_line_MHz": 0.144}, "H9": {"Vzz_1e21_V_per_m2": 2.93, "asymmetry": 0.06, "isotope": "2H", "quadrupole_coupling_size_MHz": 0.202, "highest_NQR_line_MHz": 0.155}, "H10": {"Vzz_1e21_V_per_m2": 2.88, "asymmetry": 0.09, "isotope": "2H", "quadrupole_coupling_size_MHz": 0.199, "highest_NQR_line_MHz": 0.154}, "H11": {"Vzz_1e21_V_per_m2": 2.89, "asymmetry": 0.07, "isotope": "2H", "quadrupole_coupling_size_MHz": 0.2, "highest_NQR_line_MHz": 0.154}, "H12": {"Vzz_1e21_V_per_m2": 3.35, "asymmetry": 0.22, "isotope": "2H", "quadrupole_coupling_size_MHz": 0.231, "highest_NQR_line_MHz": 0.187}, "H13": {"Vzz_1e21_V_per_m2": 2.84, "asymmetry": 0.08, "isotope": "2H", "quadrupole_coupling_size_MHz": 0.196, "highest_NQR_line_MHz": 0.151}, "H14": {"Vzz_1e21_V_per_m2": 2.84, "asymmetry": 0.08, "isotope": "2H", "quadrupole_coupling_size_MHz": 0.196, "highest_NQR_line_MHz": 0.151}, "Ni": {"Vzz_1e21_V_per_m2": -17.0, "asymmetry": 0.5, "isotope": "61Ni", "quadrupole_coupling_size_MHz": 66.6, "highest_NQR_line_MHz": 34.6}, "C1": {"Vzz_1e21_V_per_m2": 2.12, "asymmetry": 0.39}, "C2": {"Vzz_1e21_V_per_m2": -3.01, "asymmetry": 0.54}, "C3": {"Vzz_1e21_V_per_m2": 2.67, "asymmetry": 0.73}, "C4": {"Vzz_1e21_V_per_m2": 4.65, "asymmetry": 0.04}, "C5": {"Vzz_1e21_V_per_m2": 2.26, "asymmetry": 0.26}, "C6": {"Vzz_1e21_V_per_m2": 2.91, "asymmetry": 0.17}, "C7": {"Vzz_1e21_V_per_m2": 1.9, "asymmetry": 0.58}, "C8": {"Vzz_1e21_V_per_m2": 1.9, "asymmetry": 0.61}, "C9": {"Vzz_1e21_V_per_m2": -3.38, "asymmetry": 0.34}, "C10": {"Vzz_1e21_V_per_m2": -2.98, "asymmetry": 0.09}, "C11": {"Vzz_1e21_V_per_m2": 2.75, "asymmetry": 0.11}, "C12": {"Vzz_1e21_V_per_m2": 2.67, "asymmetry": 0.08}, "C13": {"Vzz_1e21_V_per_m2": 2.24, "asymmetry": 0.3}, "C14": {"Vzz_1e21_V_per_m2": 2.89, "asymmetry": 0.22}, "C15": {"Vzz_1e21_V_per_m2": 2.26, "asymmetry": 0.37}, "O1": {"Vzz_1e21_V_per_m2": 17.3, "asymmetry": 0.77, "isotope": "17O", "quadrupole_coupling_size_MHz": 10.7, "highest_NQR_line_MHz": 2.95}, "O2": {"Vzz_1e21_V_per_m2": 14.9, "asymmetry": 0.93, "isotope": "17O", "quadrupole_coupling_size_MHz": 9.24, "highest_NQR_line_MHz": 2.47}, "S": {"Vzz_1e21_V_per_m2": 18.4, "asymmetry": 0.37, "isotope": "33S", "quadrupole_coupling_size_MHz": 30.8, "highest_NQR_line_MHz": 15.8}}}, "ground_state": {"method": "r²SCAN+rVV10", "program": "our DFT code", "energy_above_hull_meV_per_atom": 245, "magnetic_order": "none"}, "notes_on_the_results": {"notes": ["By Löwdin's projections, N1's p orbital along the axis of Vzz holds 1.07 electrons, and the two across it 1.37 each on average; N2's p orbital along the axis of Vzz holds 0.99 electrons, and the two across it 1.44 each on average; N3's p orbital along the axis of Vzz holds 1.61 electrons, and the two across it 1.23 each on average. These counts move charge from anions to cations, so they compare only between sites with like neighbours, and to about 0.03 electron. In our tests such counts followed large changes of a gradient, but not always those of about 10%.", "Where the asymmetry is near 1, Vzz's sign and axis say little.", "The remaining notes are on the crystal's structure and ground state.", "Its volume ends 5% smaller than in the measured structure from which it began. The calculation leaves out thermal and zero-point expansion.", "In our tests on crystals of molecules, so narrow a gap in r²SCAN+rVV10 was typically 40 to 50% narrower than HSE06's."]}, "run_times": {"this_property": ["Our DFT code, r²SCAN+rVV10 single point with electric field gradients (71 atoms, 72 k-points): 49 s on 16 vCPUs (Intel Xeon).", "Our DFT code, r²SCAN+rVV10 single point (71 atoms, 72 k-points): 81 s on 16 vCPUs (Intel Xeon).", "Together these used 35 vCPU-minutes."]}}